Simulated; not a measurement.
{"formula": "Sc12RuAl3", "space_group": "P4/mmm", "property": "orbital make-up of the electronic states", "method": {"name": "r²SCAN, with Löwdin's projections of the states", "program": "our DFT code", "known_error": "In our tests on 61 crystals, our DFT code and VASP agreed within 0.05 eV on a centre and 1 point on a share nine times in ten, but another choice of orbitals often changes a share by 10 to 60% of itself, and typically moves a centre by 0.1 eV, or by 0.3 for an early metal's d and 0.7 for a metal's p."}, "notes": ["Our DFT code projects the states on free atoms' orbitals, made orthogonal by Löwdin's method, and our own script averages over energy, so counts and shares are approximate.", "A shell's centre is the mean energy of the middle 80% of its filled states, over all its element's atoms, and its marks are the means around their 10% and 90% points. Its count includes its share of the bonds, so a formally empty shell has one too.", "Energies are from the Fermi level, and states are counted down to −12 eV, or −17 for Sc 3d and Al 3p. A shell may have gaps between its marks, so its centre is a mean and needn't be a level. Weight in a distant band can pull a mark far out, and the centre too.", "Densities of states are of both spins, and are converged to about 5%, except beside narrow peaks and in dips. Those at the Fermi level are averaged over about 0.1 eV, so beside a steep edge they take in its tail.", "The rest of the states lies in shells that aren't named, such as most elements' outer s, or in no orbital, as between the atoms. Most metals' empty p shells aren't projected on, so their neighbours' counts and shares take in part of that weight.", "The d shell of Sc is wide enough to take in part of the neighbours' states, so its weight in the filled states and at the Fermi level can be too high.", "The remaining notes are on the crystal's structure and ground state.", "r²SCAN can give a metal moments that are too large, or that the real one lacks, and can choose the wrong order."], "values": {"filled_shells": {"Sc 3d": {"electrons_per_atom": 1.9, "centre_eV": -1.22, "lower_mark_eV": -3.0, "upper_mark_eV": -0.2}, "Ru 4d": {"electrons_per_atom": 7.5, "centre_eV": -1.95, "lower_mark_eV": -2.7, "upper_mark_eV": -0.9}, "Al 3p": {"electrons_per_atom": 2.8, "centre_eV": -1.86, "lower_mark_eV": -3.6, "upper_mark_eV": -0.8}}, "states_at_the_fermi_level_per_eV_per_atom": 0.77, "mean_states_per_eV_per_atom_in_ranges_from_the_fermi_level": {"−1.5 to 0 eV": 0.93, "−0.3 to 0 eV": 0.95, "0 to 0.3 eV": 0.87, "0 to 1.5 eV": 1.27}, "shares_at_the_fermi_level_percent": {"Sc 3d": 79, "Al 3p": 5, "Ru 4d": 4, "the rest": 12}, "states_at_the_fermi_level_per_eV_per_atom_of_its_element": {"Sc 3d": 0.81, "Ru 4d": 0.49, "Al 3p": 0.2}}, "structure": {"cell": {"a": 4.478, "c": 17.079}, "sites": [["Sc", "1a", 0, 0, 0], ["Sc", "1b", 0, 0, 0.5], ["Sc", "2g", 0, 0, 0.2433], ["Sc", "4i", 0, 0.5, 0.1106], ["Sc", "4i", 0, 0.5, 0.3698], ["Ru", "1c", 0.5, 0.5, 0], ["Al", "1d", 0.5, 0.5, 0.5], ["Al", "2h", 0.5, 0.5, 0.2445]], "relaxed_in": "r²SCAN", "starting_structure": "a calculated one from the Alexandria database"}, "ground_state": {"method": "r²SCAN", "program": "our DFT code", "energy_above_hull_meV_per_atom": 98, "magnetic_order": "ferrimagnetic"}, "notes_on_the_results": {"notes": ["Within 1.5 eV of the Fermi level the density of states, per eV and atom and averaged over about 0.1 eV, is highest (1.72) at +1.30 eV. Within 1.5 eV of the Fermi level it is lowest (0.57) at −0.60 eV."]}, "run_times": {"this_property": ["Our DFT code, r²SCAN single point with density of states (16 atoms, 192 k-points, 900-point k-mesh for the density of states, spin-polarised): 3.1 min on 16 vCPUs (Intel Xeon)."]}}